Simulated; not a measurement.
{"formula": "Cs2Rb3KF6", "space_group": "C2/m", "property": "orbital make-up of the electronic states", "method": {"name": "r²SCAN, with Löwdin's projections of the states", "program": "our DFT code", "known_error": "In our tests on 61 crystals, our DFT code and VASP agreed within 0.05 eV on a centre and 1 point on a share nine times in ten, but another choice of orbitals often changes a share by 10 to 60% of itself, and typically moves a centre by 0.1 eV, or by 0.3 for an early metal's d and 0.7 for a metal's p."}, "notes": ["Our DFT code projects the states on free atoms' orbitals, made orthogonal by Löwdin's method, and our own script averages over energy, so counts and shares are approximate.", "A shell's centre is the mean energy of the middle 80% of its filled states, over all its element's atoms, and its marks are the means around their 10% and 90% points. Its count includes its share of the bonds, so a formally empty shell has one too.", "What a shell has below the lowest energy that is counted, as in the 2s bands of N, O and F, is left out, so its count can be short.", "Energies are from the valence-band top, and states are counted down to −12 eV, or −17 for Cs 5p, Rb 4p and K 3p. A shell may have gaps between its marks, so its centre is a mean and needn't be a level. Weight in a distant band can pull a mark far out, and the centre too.", "The shares of the highest filled and the lowest empty state are means over any states that are degenerate with them. Those within 0.3 eV can differ, since a flatter band nearby can outweigh that state.", "The empty d shell of Cs isn't projected on, so the other atoms' shares take in part of that weight.", "These states are calculated without spin–orbit coupling, which would split Cs 5p and Rb 4p.", "The remaining notes are on the crystal's structure and ground state.", "The gap of a halide in r²SCAN is typically 25 to 35% too narrow, by our tests."], "caution": "Some of these results are doubtful; see the notes after them.", "values": {"filled_shells": {"Cs 5p": {"electrons_per_atom": 5.9, "centre_eV": -5.22, "lower_mark_eV": -5.6, "upper_mark_eV": -4.3}, "Rb 4p": {"electrons_per_atom": 6.0, "centre_eV": -7.58, "lower_mark_eV": -7.8, "upper_mark_eV": -7.3}, "K 3p": {"electrons_per_atom": 6.0, "centre_eV": -10.36, "lower_mark_eV": -10.4, "upper_mark_eV": -10.3}, "F 2p": {"electrons_per_atom": 5.8, "centre_eV": -0.45, "lower_mark_eV": -0.7, "upper_mark_eV": -0.1}}, "shares_within_0.3_eV_of_the_valence_band_top_percent": {"F 2p": 93, "the rest": 7}, "shares_within_0.3_eV_of_the_conduction_band_bottom_percent": {"F 2p": 1, "the rest": 99}, "shares_of_the_highest_filled_state_percent": {"F 2p": 92, "the rest": 8}, "shares_of_the_lowest_empty_state_percent": {"the rest": 100}}, "structure": {"cell": {"a": 17.628, "b": 4.041, "c": 8.115, "beta": 103.15}, "sites": [["Cs", "4i", 0.3344, 0, 0.1704], ["Rb", "2a", 0, 0, 0], ["Rb", "4i", 0.3348, 0, 0.6631], ["K", "2c", 0, 0, 0.5], ["F", "4i", 0.1602, 0, 0.5682], ["F", "4i", 0.1609, 0, 0.095], ["F", "4i", 0.4966, 0, 0.7363]], "relaxed_in": "r²SCAN", "starting_structure": "a calculated one from the Alexandria database"}, "ground_state": {"method": "r²SCAN", "program": "our DFT code", "energy_above_hull_meV_per_atom": 16, "magnetic_order": "none"}, "notes_on_the_results": {"notes": ["The highest energy at which Cs 5p holds most of the states is −4.71 eV, and the next band begins 3.80 eV above that. The highest energy at which Rb 4p holds most of the states is −7.21 eV, and the next band begins 1.40 eV above that. The highest energy at which K 3p holds most of the states is −10.26 eV, and the next band begins 2.20 eV above that.", "The rest of the states lies in shells that aren't named, such as most elements' outer s, or in no orbital, as between the atoms. At the conduction-band bottom it is so large that the named shells are a poor description. Most metals' empty p shells aren't projected on, so their neighbours' counts and shares take in part of that weight."]}, "run_times": {"this_property": ["Our DFT code, r²SCAN single point with density of states (12 atoms, 196 k-points, 1,372-point k-mesh for the density of states): 44 s on 16 vCPUs (Intel Xeon)."]}}